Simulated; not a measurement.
{"material": "Au(001) on MoSi-ended Mo₃Si(001) (A15 structure)", "family": "metal films on silicides and a germanide", "design": {"metal": "Au(001)", "substrate": "Mo3Si(001):MoSi"}, "interface": "Au(001) on MoSi-ended Mo₃Si(001) (A15 structure)", "metal_structure": "fcc", "model": "A clean film on a clean face, at 0 K. It is strained to a common cell with at least six of its atoms to a layer, and never to a smaller one or a multiple of that, even where the two lattices match, so it usually meets the face at many different sites. The work of adhesion is the work to part them, or twice the metal's surface energy if that is less. The contact angle follows from it by the Young–Dupré equation.", "method": "r²SCAN+rVV10 with PAW at 450 eV, in the DFT code. The learned potential PET-MAD searched for the face's reconstruction and the film's placing, and DFT relaxed the lowest that it found, with the ceramic's lower half held and the film's outer layers rigid. There is no dipole correction. Each material's crystal and surface energy, and an insulator's band edges, were calculated once beforehand, and aren't among this design's timed runs.", "check_against_measurements": {"summary": "No measurement of wetting was found for these crystals, so the values are unchecked. On insulating oxides and halides, the same method's changes were 0.73 J/m² off, against 0.84 for predicting none.", "properties": {}}, "known_limit": "The work to part is the strained film's, while the metal's surface energy is the unstrained one. The contact angle, the cap on the work of adhesion and any interface energy therefore mix the two, and may be biased where the strain changes the film's area by over 5%, as it does in this cell. The size of that bias wasn't calculated.", "warnings": ["This face's ending names its highest atoms, or an ionic crystal's highest cation, which needn't make up its whole outer plane."], "work_of_adhesion_J_per_m2": 2.79, "work_to_part_J_per_m2": 2.98, "work_to_part_before_sides_relax_J_per_m2": 3.24, "work_to_part_by_PET_MAD_J_per_m2": 2.45, "given_back_as_sides_relax_J_per_m2": {"film": 0.18, "ceramic": 0.08}, "contact_angle_degrees": 0, "metal_surface_energy_J_per_m2": 1.39, "ceramic_surface_energy_mean_of_both_faces_J_per_m2": 3.13, "first_layer_above_highest_ceramic_atom_angstrom": 2.13, "first_layer_to_nearest_ceramic_atom": {"Au–Mo": {"least_angstrom": 2.61, "mean_angstrom": 2.77, "film_atoms": 13, "film_atoms_near_the_least": 12, "near_means_within_angstrom": 0.35}, "Au–Si": {"least_angstrom": 2.42, "mean_angstrom": 2.97, "film_atoms": 13, "film_atoms_near_the_least": 6, "near_means_within_angstrom": 0.35}}, "in_the_top_angstrom_of_a_cell_of_the_bare_face": "1 Si and 2 Mo", "area_angstrom2": 118.8, "film_principal_strains": [0.0426, 0.0426], "angle_as_laid_between_film_shortest_in_plane_bond_and_face_shortest_repeat_degrees": 29.7, "k_mesh": [3, 3, 1], "crystals": ["Mo₃Si is indexed in Pm-3n, with a = 4.874 Å, as DFT relaxed it. It started from the Crystallography Open Database's entry 1539541, which PET-MAD relaxed first."], "structure_relaxed_by_PET_MAD": {"cell_angstrom": [[4.874, 9.748, 0.0], [-9.748, 4.874, 0.0], [0.0, 0.0, 27.613]], "elements": ["Mo", "Mo", "Mo", "Mo", "Mo", "Mo", "Mo", "Mo", "Mo", "Mo", "Si", "Si", "Si", "Si", "Si", "Mo", "Mo", "Mo", "Mo", "Mo", "Mo", "Mo", "Mo", "Mo", "Mo", "Mo", "Mo", "Mo", "Mo", "Mo", "Si", "Si", "Si", "Si", "Si", "Mo", "Mo", "Mo", "Mo", "Mo", "Mo", "Mo", "Mo", "Mo", "Mo", "Mo", "Mo", "Mo", "Mo", "Mo", "Si", "Si", "Si", "Si", "Si", "Mo", "Mo", "Mo", "Mo", "Mo", "Mo", "Mo", "Mo", "Mo", "Mo", "Mo", "Mo", "Mo", "Mo", "Mo", "Si", "Si", "Si", "Si", "Si", "Mo", "Mo", "Mo", "Mo", "Mo", "Au", "Au", "Au", "Au", "Au", "Au", "Au", "Au", "Au", "Au", "Au", "Au", "Au", "Au", "Au", "Au", "Au", "Au", "Au", "Au", "Au", "Au", "Au", "Au", "Au", "Au", "Au", "Au", "Au", "Au", "Au", "Au", "Au", "Au", "Au", "Au", "Au", "Au", "Au", "Au", "Au", "Au", "Au", "Au", "Au", "Au", "Au", "Au", "Au", "Au", "Au", "Au"], "positions_angstrom": [[-3.63, 4.889, 13.77], [-3.648, 9.641, 13.734], [-8.559, 4.849, 13.775], [1.263, 4.884, 13.827], [1.231, 9.771, 13.82], [-1.224, 4.874, 13.75], [-1.233, 9.728, 13.82], [-6.12, 4.881, 13.852], [-6.08, 9.734, 13.768], [3.633, 9.804, 13.728], [-2.448, 2.481, 13.798], [-2.406, 7.284, 13.845], [-2.522, 12.142, 13.798], [-7.323, 7.306, 13.886], [2.492, 7.331, 13.792], [0.008, 12.199, 12.802], [-4.858, 7.275, 12.777], [-4.892, 12.171, 12.84], [0.009, 2.453, 12.811], [-0.009, 7.332, 12.794], [-2.448, 1.229, 11.419], [-2.43, 6.094, 11.405], [-2.431, 10.961, 11.431], [-7.313, 6.095, 11.451], [2.443, 6.093, 11.422], [-2.443, 3.663, 11.403], [-2.422, 8.521, 11.415], [-2.439, 13.407, 11.447], [-7.31, 8.53, 11.43], [2.437, 8.534, 11.426], [-4.887, 4.866, 11.456], [-4.872, 9.742, 11.423], [0.0, 0.002, 11.43], [0.015, 4.879, 11.453], [0.005, 9.757, 11.466], [-4.88, 2.437, 10.324], [-4.875, 7.3, 10.31], [-4.87, 12.182, 10.331], [0.003, 2.442, 10.324], [0.008, 7.313, 10.322], [-3.656, 4.874, 9.016], [-3.656, 9.748, 9.016], [-8.53, 4.874, 9.016], [1.218, 4.874, 9.016], [1.218, 9.748, 9.016], [-1.218, 4.874, 9.016], [-1.218, 9.748, 9.016], [-6.093, 4.874, 9.016], [-6.093, 9.748, 9.016], [3.656, 9.748, 9.016], [-2.437, 2.437, 9.016], [-2.437, 7.311, 9.016], [-2.437, 12.185, 9.016], [-7.311, 7.311, 9.016], [2.437, 7.311, 9.016], [-0.0, 12.185, 7.788], [-4.874, 7.311, 7.788], [-4.874, 12.185, 7.788], [-0.0, 2.437, 7.788], [-0.0, 7.311, 7.788], [2.437, 10.961, 6.641], [-2.437, 6.087, 6.641], [-2.437, 10.961, 6.641], [-7.311, 6.087, 6.641], [2.437, 6.087, 6.641], [-2.437, 3.661, 6.641], [-2.437, 8.535, 6.641], [-7.311, 3.661, 6.641], [-7.311, 8.535, 6.641], [2.437, 8.535, 6.641], [-4.874, 4.874, 6.46], [-4.874, 9.748, 6.46], [4.874, 9.748, 6.46], [-0.0, 4.874, 6.46], [-0.0, 9.748, 6.46], [-4.873, 2.436, 5.5], [-4.873, 7.31, 5.5], [-4.873, 12.185, 5.5], [0.002, 2.436, 5.5], [0.002, 7.31, 5.5], [2.251, 18.404, 16.114], [-0.861, 12.338, 15.543], [-4.34, 11.341, 15.77], [-0.326, 17.187, 15.574], [-2.76, 15.552, 16.134], [-5.341, 13.875, 16.169], [-8.917, 12.099, 15.576], [-2.15, 19.555, 16.276], [-4.857, 17.754, 15.676], [-7.203, 16.071, 16.058], [0.012, 9.834, 16.34], [-6.34, 20.449, 16.26], [0.914, 14.294, 16.376], [-0.645, 7.896, 18.151], [0.51, 12.07, 18.104], [-2.153, 10.701, 18.05], [1.477, 16.413, 18.114], [-1.059, 14.77, 18.179], [-3.488, 13.217, 18.067], [-6.17, 11.795, 18.069], [0.103, 18.967, 17.973], [-2.475, 17.454, 18.128], [-5.001, 15.941, 18.044], [-7.648, 14.248, 18.139], [-4.123, 19.991, 18.094], [-6.622, 18.322, 18.059], [2.191, 18.313, 20.063], [-1.558, 12.689, 20.063], [-4.183, 11.189, 20.063], [-0.433, 16.813, 20.063], [-3.058, 15.313, 20.063], [-5.682, 13.814, 20.063], [-8.307, 12.314, 20.063], [-1.933, 19.438, 20.063], [-4.558, 17.938, 20.063], [-7.182, 16.438, 20.063], [-0.058, 10.064, 20.063], [-6.057, 20.562, 20.063], [1.066, 14.189, 20.063], [-0.621, 8.002, 22.113], [0.504, 12.126, 22.113], [-2.12, 10.627, 22.113], [1.629, 16.251, 22.113], [-0.996, 14.751, 22.113], [-3.62, 13.251, 22.113], [-6.245, 11.752, 22.113], [0.129, 18.875, 22.113], [-2.495, 17.376, 22.113], [-5.12, 15.876, 22.113], [-7.744, 14.376, 22.113], [-3.995, 20.0, 22.113], [-6.62, 18.5, 22.113]]}, "structure_relaxed_by_DFT": {"cell_angstrom": [[4.874, 9.748, 0.0], [-9.748, 4.874, 0.0], [0.0, 0.0, 27.613]], "elements": ["Mo", "Mo", "Mo", "Mo", "Mo", "Mo", "Mo", "Mo", "Mo", "Mo", "Si", "Si", "Si", "Si", "Si", "Mo", "Mo", "Mo", "Mo", "Mo", "Mo", "Mo", "Mo", "Mo", "Mo", "Mo", "Mo", "Mo", "Mo", "Mo", "Si", "Si", "Si", "Si", "Si", "Mo", "Mo", "Mo", "Mo", "Mo", "Mo", "Mo", "Mo", "Mo", "Mo", "Mo", "Mo", "Mo", "Mo", "Mo", "Si", "Si", "Si", "Si", "Si", "Mo", "Mo", "Mo", "Mo", "Mo", "Mo", "Mo", "Mo", "Mo", "Mo", "Mo", "Mo", "Mo", "Mo", "Mo", "Si", "Si", "Si", "Si", "Si", "Mo", "Mo", "Mo", "Mo", "Mo", "Au", "Au", "Au", "Au", "Au", "Au", "Au", "Au", "Au", "Au", "Au", "Au", "Au", "Au", "Au", "Au", "Au", "Au", "Au", "Au", "Au", "Au", "Au", "Au", "Au", "Au", "Au", "Au", "Au", "Au", "Au", "Au", "Au", "Au", "Au", "Au", "Au", "Au", "Au", "Au", "Au", "Au", "Au", "Au", "Au", "Au", "Au", "Au", "Au", "Au", "Au", "Au"], "positions_angstrom": [[-3.603, 4.923, 13.713], [-3.634, 9.687, 13.702], [-8.566, 4.833, 13.74], [1.251, 4.896, 13.816], [1.234, 9.74, 13.795], [-1.212, 4.825, 13.721], [-1.23, 9.747, 13.785], [-6.085, 4.868, 13.853], [-6.057, 9.744, 13.768], [3.632, 9.793, 13.699], [-2.472, 2.473, 13.734], [-2.398, 7.289, 13.811], [-2.507, 12.153, 13.778], [-7.315, 7.285, 13.83], [2.49, 7.326, 13.761], [-0.015, 12.206, 12.843], [-4.835, 7.309, 12.791], [-4.889, 12.17, 12.841], [0.011, 2.437, 12.834], [-0.002, 7.295, 12.824], [-2.45, 1.228, 11.398], [-2.427, 6.103, 11.389], [-2.432, 10.968, 11.417], [-7.308, 6.096, 11.444], [2.444, 6.089, 11.42], [-2.442, 3.658, 11.384], [-2.419, 8.524, 11.402], [-2.439, 13.405, 11.439], [-7.308, 8.526, 11.442], [2.439, 8.526, 11.41], [-4.894, 4.872, 11.44], [-4.874, 9.749, 11.399], [-0.001, -0.002, 11.405], [0.016, 4.869, 11.422], [0.008, 9.748, 11.451], [-4.881, 2.437, 10.351], [-4.872, 7.307, 10.321], [-4.874, 12.186, 10.336], [0.007, 2.433, 10.339], [0.006, 7.31, 10.339], [-3.656, 4.874, 9.016], [-3.656, 9.748, 9.016], [-8.53, 4.874, 9.016], [1.218, 4.874, 9.016], [1.218, 9.748, 9.016], [-1.218, 4.874, 9.016], [-1.218, 9.748, 9.016], [-6.093, 4.874, 9.016], [-6.093, 9.748, 9.016], [3.656, 9.748, 9.016], [-2.437, 2.437, 9.016], [-2.437, 7.311, 9.016], [-2.437, 12.185, 9.016], [-7.311, 7.311, 9.016], [2.437, 7.311, 9.016], [-0.0, 12.185, 7.788], [-4.874, 7.311, 7.788], [-4.874, 12.185, 7.788], [-0.0, 2.437, 7.788], [-0.0, 7.311, 7.788], [2.437, 10.961, 6.641], [-2.437, 6.087, 6.641], [-2.437, 10.961, 6.641], [-7.311, 6.087, 6.641], [2.437, 6.087, 6.641], [-2.437, 3.661, 6.641], [-2.437, 8.535, 6.641], [-7.311, 3.661, 6.641], [-7.311, 8.535, 6.641], [2.437, 8.535, 6.641], [-4.874, 4.874, 6.46], [-4.874, 9.748, 6.46], [4.874, 9.748, 6.46], [-0.0, 4.874, 6.46], [-0.0, 9.748, 6.46], [-4.873, 2.436, 5.5], [-4.873, 7.31, 5.5], [-4.873, 12.185, 5.5], [0.002, 2.436, 5.5], [0.002, 7.31, 5.5], [2.214, 18.38, 16.021], [-1.388, 12.551, 15.882], [-4.382, 11.21, 15.836], [-0.475, 17.208, 15.604], [-2.832, 15.538, 16.063], [-5.421, 13.786, 16.101], [-8.724, 12.223, 15.712], [-2.22, 19.544, 16.217], [-4.788, 17.911, 15.812], [-7.163, 16.158, 15.967], [-0.038, 10.022, 16.238], [-6.354, 20.558, 16.122], [0.897, 14.174, 16.251], [-0.681, 7.957, 18.005], [0.487, 12.079, 18.038], [-2.223, 10.645, 17.957], [1.407, 16.37, 17.938], [-1.077, 14.766, 18.027], [-3.51, 13.198, 17.925], [-6.263, 11.786, 17.98], [0.046, 18.928, 17.894], [-2.538, 17.427, 18.021], [-5.078, 15.908, 17.926], [-7.701, 14.244, 17.96], [-4.196, 20.01, 17.98], [-6.68, 18.383, 17.94], [2.14, 18.305, 19.866], [-1.61, 12.681, 19.866], [-4.234, 11.182, 19.866], [-0.485, 16.806, 19.866], [-3.109, 15.306, 19.866], [-5.734, 13.806, 19.866], [-8.358, 12.306, 19.866], [-1.985, 19.43, 19.866], [-4.609, 17.93, 19.866], [-7.234, 16.431, 19.866], [-0.11, 10.057, 19.866], [-6.109, 20.555, 19.866], [1.015, 14.181, 19.866], [-0.672, 7.995, 21.916], [0.452, 12.119, 21.916], [-2.172, 10.619, 21.916], [1.577, 16.243, 21.916], [-1.047, 14.744, 21.916], [-3.672, 13.244, 21.916], [-6.296, 11.744, 21.916], [0.078, 18.868, 21.916], [-2.547, 17.368, 21.916], [-5.172, 15.868, 21.916], [-7.796, 14.369, 21.916], [-4.047, 19.993, 21.916], [-6.671, 18.493, 21.916]]}, "work_of_adhesion_is_capped": "The calculated work to part is larger than the metal's own work of cohesion, so the work of adhesion is the latter. The work to part is the interface's, and a margin of under about 0.1 J/m² doesn't settle which would break first.", "run_times": ["search of a film's placings with PET-MAD (132 atoms): 106 s on 16 vCPUs (AMD EPYC).", "r²SCAN+rVV10 relaxation of a slab, 5 runs (52 to 132 atoms): 124 to 1,282 s each on 16 vCPUs (AMD EPYC, Intel Xeon)."]}